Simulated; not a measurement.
{"formula": "SrNi4Ga8", "space_group": "I4/mmm", "property": "plasma frequency and Fermi velocity", "method": {"name": "r²SCAN", "program": "The DFT code and BoltzTraP2 26.3.1", "known_error": "In our tests on 28 metals, its plasma frequencies missed the measured ones by 13% in the median and were mostly too high, most of all in the magnets Fe and FeSn, at 1.7 and 2.6 times the measured."}, "notes": ["BoltzTraP2 interpolated the bands from 265 irreducible k-points. The sums over the Fermi surface are at 300 K, without spin–orbit coupling. The plasma frequency is Drude's, unscreened. All electrons are taken to have one mean free path λ, which isn't calculated. Correlations that make electrons heavier are left out."], "structure": {"cell": {"a": 8.619, "c": 5.124}, "sites": [["Sr", "2a", 0, 0, 0], ["Ni", "8f", 0.25, 0.25, 0.25], ["Ga", "8i", 0.3456, 0, 0], ["Ga", "8j", 0.2721, 0.5, 0]], "relaxed_in": "r²SCAN", "starting_structure": "a calculated one from the Alexandria database"}, "values": {"plasma_frequency_eV": 4.14, "rms_fermi_velocity_1e5_m_per_s": 5.52, "resistivity_times_mean_free_path_1e-16_ohm_m2": 17.4, "lowest_plasma_frequency_eV": 3.36, "highest_plasma_frequency_eV": 4.48, "resistivity_times_mean_free_path_along_best_axis_1e-16_ohm_m2": 15.3, "resistivity_times_mean_free_path_along_worst_axis_1e-16_ohm_m2": 23.9}, "ground_state": {"method": "r²SCAN", "program": "dft", "energy_above_hull_meV_per_atom": 114, "magnetic_order": "none"}, "notes_on_the_results": {"notes": ["The plasma frequency is 4.48 eV in the ab plane and 3.36 along c, with a root mean square of 4.14. On their own k-mesh, these sums have 0.31 states per eV and atom at the Fermi level.", "The resistivity times λ is 15.3 × 10⁻¹⁶ Ω m² in the ab plane and 23.9 along c, with a harmonic mean of 17.4."]}, "run_times": {"this_property": ["r²SCAN single point with band energies (13 atoms, 256 k-points, bands at 51 k-points): 54 s on 4 vCPUs (Intel Xeon).", "r²SCAN single point with band energies, 4 runs (13 atoms, 256 k-points): from 13 s (bands at 265 k-points) to 17 s (bands at 120 k-points) on 16 vCPUs, summing to 61 s.", "BoltzTraP2, band interpolation and Boltzmann transport, 3 runs (13 atoms, 6 bands): from 6 s (51 irreducible k-points) to 7 s (265 irreducible k-points) on 4 vCPUs (AMD EPYC), summing to 20 s.", "Together these used 21 vCPU-minutes."]}}